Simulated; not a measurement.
{"formula": "Mg2ZnWN4", "space_group": "I-42m", "property": "effective masses", "method": {"name": "r²SCAN without spin–orbit coupling or phonons, as the bare bands' conductivity masses, averaged over each edge's carriers at 300 K", "program": "The DFT code and BoltzTraP2 26.3.1", "known_error": "In our tests against HSE06 with spin–orbit coupling, r²SCAN's mean masses were 8% off for the electrons of 12 semiconductors and 13% off for the holes of nine, which were mostly too light."}, "notes": ["A carrier's mass is the harmonic mean over directions.", "The distance to the next band is the least at one k-point, among the states within 0.1 eV of the edge.", "Coordinates of k are in the reciprocal axes of the conventional cell.", "The remaining notes are on the crystal's structure and ground state.", "The gap in r²SCAN is typically 20 to 30% too narrow, by our tests."], "structure": {"cell": {"a": 4.647, "c": 9.357}, "sites": [["Mg", "4d", 0, 0.5, 0.25], ["Zn", "2a", 0, 0, 0], ["W", "2b", 0, 0, 0.5], ["N", "8i", 0.2319, 0.2319, 0.3842]], "relaxed_in": "r²SCAN", "starting_structure": "a calculated one from the Alexandria database"}, "values": {"electron_mass_mₑ": 0.53, "electron_masses_by_direction_mₑ": {"in the ab plane": 0.37, "along c": 3.8}, "electron_density_of_states_mass_mₑ": 0.82, "effective_density_of_conduction_states_at_300_K_per_cm3": 1.9e+19, "conduction_bottom_at": "zone-boundary point k = (0, 0, 1)", "distance_to_the_next_conduction_band_eV": 1.43, "hole_mass_mₑ": 1.4, "hole_masses_by_direction_mₑ": {"in the ab plane": 1.2, "along c": 2.4}, "hole_density_of_states_mass_mₑ": 3.9, "effective_density_of_valence_states_at_300_K_per_cm3": 1.9e+20, "valence_top_at": "near k = (0.44, 0, 0)", "distance_to_the_next_valence_band_eV": 0.15}, "ground_state": {"method": "r²SCAN", "program": "dft", "energy_above_hull_meV_per_atom": 32, "magnetic_order": "none"}, "run_times": {"this_property": ["r²SCAN single point with band energies, 4 runs (8 atoms, 5×5×5 k-mesh): from 8 s (bands at 51 k-points) to 20 s (bands at 278 k-points) on 4 vCPUs (AMD EPYC), summing to 55 s.", "r²SCAN single point with band energies, 2 runs (8 atoms, 5×5×5 k-mesh, bands at 320 k-points): 6 to 8 s each on 16 vCPUs (AMD EPYC).", "BoltzTraP2, band interpolation and Boltzmann transport (8 atoms, 4 bands, 598 irreducible k-points): 37 s on 4 vCPUs (AMD EPYC).", "Together these used 9.9 vCPU-minutes."]}}